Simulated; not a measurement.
{"material": "amorphous SiO₂/largely crystalline HfO₂ with an oxide layer of 50% Mo and 50% Yb", "family": "dipole layers between amorphous silica and largely crystalline hafnia", "design": {"dopant": "Yb", "codopant": "Mo", "share": 50}, "added_cations_1e14_per_cm2": {"Mo": 3.63, "Yb": 3.63}, "method": "Learned potentials made this structure. NEP89 quenched the two films, and PET-MAD relaxed them, and then, with every mass set to 25 u, melted the middle of the stack at 5000 K, held it at 3200 K for 4.5 ps, cooled it to 1400 K in 9 ps and then to 100 K, and relaxed it. r²SCAN in VASP at 420 eV (PAW, Γ point, dipole correction) then relaxed it for up to 12 steps, towards 0.12 eV/Å. Atoms tagged 0 stayed where the potentials put them, and those tagged 2 moved as one body. A threshold shift is the vacuum step of a blank, which is the same stack with a layer of HfO₂, less this stack's. The learned potential is poor for open 4f shells, so it melted Lu in place of Yb, and only the DFT relaxation tells the two apart. There Yb is trivalent, with its 4f electrons held in the core, so their levels are left out of the gap. Our DFT code has no PAW file of Eu, Gd or Yb with 4f in the core, so VASP calculated these cells. The undoped ones are our DFT code's.", "check_against_measurements": "This method missed its check: for six elements, differences between mean shifts were 0.32 V off, where 0.25 was allowed and predicting no change gives 0.44. That supports a large change's direction, and not its size. The other quantities are unchecked. No measured shift was compared for Mo. No measured shift was compared for Yb.", "limits": "There is no silicon channel, gate metal or fixed charge, and the layer was put at the interface by hand. The potentials have no explicit long-range electrostatics. PET-MAD's energies favour large dipoles more than r²SCAN's do, so it probably exaggerates differences between layers. The slab's free faces can set its gap. The melt's height is fixed by an assumed volume for each oxide, which the added thickness mostly repeats.", "note": "This is one small glass. Its step scatters from glass to glass by 0.6 to 1.2 V, depending on the layer, so only the mean of many is a prediction. A state's shares are of its weight inside VASP's PAW spheres, and another division would give other shares.", "zero_of_the_shifts": "The blank only adds HfO₂ to HfO₂, which should shift nothing, yet its vacuum step lies 0.26 ± 0.05 V from that of the stack with no layer, for an unknown cause. So the zero of these shifts is unsure by about that much, and those from the blank were mostly more negative than the measured ones. This layer's mean shift is negative from the blank and positive from the stack with no layer, so the calculation doesn't show which way it moves a threshold.", "threshold_shift_of_all_cells_V": {"mean": -0.118, "standard_error": 0.078, "cells": 128, "mean_from_the_stack_with_no_layer": 0.147}, "r2SCAN": {"vacuum_step_hafnia_less_silica_eV": -0.776, "slab_gap_eV": 2.27, "highest_filled_state_shares": {"O": 0.92, "Si": 0.0, "Hf": 0.06, "Yb": 0.02, "Mo": 0.01}, "lowest_empty_state_shares": {"O": 0.17, "Si": 0.0, "Hf": 0.06, "Yb": 0.04, "Mo": 0.73}, "threshold_shift_V": -0.02, "largest_force_left_eV_per_angstrom": 0.113, "dopants": {"Mo": {"effective_coordination_number": 4.07, "oxygen_bond_angstrom": 1.8, "share_of_its_oxygens_on_Si": 0.06, "share_of_its_oxygens_on_Hf": 0.5}, "Yb": {"effective_coordination_number": 5.3, "oxygen_bond_angstrom": 2.207, "share_of_its_oxygens_on_Si": 0.0, "share_of_its_oxygens_on_Hf": 0.78}}, "Si_O_Si_bridges": 47, "oxygens_on_one_Si": 2, "O_O_bonds": 0}, "structure_from_the_learned_potentials": {"cell_angstrom": [10.5, 10.5, 30.0], "elements": "O Si O O Si O O O Si O O O Si Si O O Si O O Si Si Si O O O O O O O Si Si O O Si O Si Si O Si O O O O O O O Si O O Si O Si O Si O Si O O O Si O O O Si O O Si Si O O O O O O Hf O O Hf O Hf O Hf O O Hf O O O O O O Hf O O Hf Hf O O Hf O Hf O O O O O O Hf Hf Hf O Hf O Hf Hf O Hf O O O O Hf O O O Hf Hf O O Hf O O O Hf O O Hf O O O Hf O O O O O O O Yb Mo O O O O O O O O Yb O Mo O O Yb Mo O O Mo O Yb", "tags": "11101001111001111000000001101101110011010000100011111010011010010000101122212222121121212211212111112211211111222112112211221221122212111222122111111111111111111111111111", "positions_angstrom": [[0.523, 8.649, 12.146], [9.719, 9.599, 12.116], [5.937, 6.114, 9.143], [5.727, 4.44, 7.337], [3.884, 8.328, 12.722], [9.86, 3.636, 5.937], [4.069, 10.345, 7.676], [7.402, 7.795, 10.371], [0.77, 1.675, 11.843], [6.866, 3.87, 9.712], [5.423, 7.911, 12.366], [3.89, 1.062, 5.333], [5.192, 7.603, 6.121], [6.126, 1.072, 10.84], [0.928, 4.685, 10.003], [3.228, 5.791, 9.216], [1.611, 5.982, 9.259], [2.062, 2.992, 5.686], [9.553, 6.292, 6.095], [6.739, 4.906, 8.494], [4.602, 10.347, 6.13], [10.162, 10.208, 6.563], [0.714, 2.523, 7.873], [4.682, 3.587, 5.249], [3.867, 2.398, 7.592], [6.738, 9.595, 15.916], [10.238, 0.637, 12.556], [0.279, 1.008, 5.766], [8.93, 2.317, 9.157], [8.454, 8.634, 9.43], [3.622, 2.554, 5.972], [1.329, 7.26, 10.2], [4.878, 1.458, 11.81], [5.987, 8.403, 10.906], [6.201, 0.14, 6.298], [4.479, 6.776, 8.965], [1.234, 7.261, 11.816], [0.622, 1.484, 10.27], [4.22, 1.172, 8.618], [3.219, 0.931, 9.878], [7.399, 4.626, 5.361], [4.439, 8.884, 5.423], [8.222, 4.952, 7.808], [5.248, 6.187, 5.326], [5.689, 1.369, 9.289], [1.017, 6.368, 7.802], [5.783, 4.693, 5.744], [9.318, 7.638, 8.431], [4.546, 2.644, 17.889], [0.098, 4.528, 11.416], [3.496, 9.665, 11.894], [3.478, 0.718, 11.476], [8.676, 9.132, 13.231], [8.778, 4.847, 6.261], [6.311, 9.984, 11.0], [7.301, 9.563, 6.801], [8.658, 9.953, 6.022], [0.532, 3.217, 12.329], [2.743, 7.206, 12.425], [10.303, 7.266, 7.187], [7.451, 1.91, 11.252], [10.142, 0.188, 8.117], [4.367, 7.405, 7.492], [8.111, 3.078, 10.323], [7.586, 9.566, 8.403], [0.325, 8.695, 6.533], [10.347, 1.604, 8.884], [0.586, 2.57, 6.258], [9.048, 4.163, 11.094], [6.732, 8.081, 6.398], [9.245, 9.551, 10.539], [4.689, 8.05, 9.965], [8.694, 9.44, 22.736], [5.194, 6.717, 22.936], [1.695, 8.191, 24.322], [7.012, 5.493, 21.179], [3.436, 1.795, 24.745], [10.441, 0.355, 23.215], [5.187, 4.188, 22.739], [10.441, 5.604, 23.222], [2.162, 8.42, 16.931], [5.196, 8.19, 24.326], [10.261, 4.018, 15.776], [6.647, 0.435, 20.989], [6.942, 0.353, 23.223], [6.598, 9.31, 18.826], [6.94, 1.793, 24.75], [4.766, 5.13, 18.78], [10.444, 9.486, 24.689], [1.692, 6.716, 22.934], [0.922, 10.172, 18.524], [8.904, 4.007, 20.312], [1.691, 1.467, 22.93], [1.134, 8.456, 14.524], [8.688, 2.94, 24.326], [0.922, 4.357, 17.38], [1.557, 7.681, 19.574], [0.041, 6.208, 17.472], [8.45, 9.939, 20.46], [8.16, 5.636, 18.937], [1.689, 2.939, 24.323], [6.947, 9.486, 24.699], [2.275, 1.38, 12.318], [4.33, 2.705, 20.49], [3.444, 7.047, 24.745], [2.752, 5.681, 17.354], [3.607, 10.375, 21.218], [5.789, 1.597, 19.424], [0.0, 1.531, 19.143], [8.361, 8.668, 15.171], [10.441, 1.792, 24.747], [3.442, 5.604, 23.22], [8.693, 6.717, 22.935], [8.407, 6.869, 20.435], [2.161, 3.237, 20.823], [8.691, 1.47, 22.933], [0.287, 8.228, 17.935], [10.355, 0.089, 21.036], [3.446, 9.489, 24.697], [10.445, 7.044, 24.75], [6.935, 3.187, 19.999], [5.242, 9.211, 20.601], [5.199, 9.438, 22.74], [5.192, 1.466, 22.936], [4.224, 7.639, 20.132], [8.695, 8.19, 24.323], [6.941, 5.602, 23.224], [0.053, 2.852, 20.809], [1.852, 4.401, 19.298], [3.441, 0.353, 23.22], [6.932, 4.235, 24.7], [1.698, 9.438, 22.736], [0.757, 2.042, 17.319], [5.188, 2.941, 24.325], [7.129, 8.306, 21.022], [9.35, 8.389, 19.463], [2.97, 6.31, 19.369], [8.683, 4.19, 22.742], [6.946, 7.043, 24.751], [1.689, 4.188, 22.74], [5.361, 4.444, 20.607], [10.434, 4.235, 24.696], [3.437, 4.238, 24.697], [4.5, 10.486, 18.908], [8.08, 6.831, 15.543], [9.754, 3.602, 18.537], [2.614, 3.361, 16.438], [5.098, 4.72, 15.876], [2.808, 1.169, 17.601], [7.154, 1.801, 15.966], [1.798, 0.454, 15.43], [4.959, 7.862, 17.239], [8.752, 1.132, 15.362], [7.469, 3.488, 16.32], [0.378, 5.91, 12.231], [9.936, 5.637, 21.021], [2.049, 1.57, 19.717], [9.74, 9.027, 16.474], [0.15, 1.992, 15.31], [5.963, 1.742, 14.775], [4.077, 4.298, 17.134], [3.424, 5.197, 21.103], [6.521, 1.139, 17.548], [8.589, 5.293, 16.812], [5.524, 9.451, 17.305], [3.83, 8.673, 14.314], [4.077, 10.307, 16.476], [2.375, 9.221, 15.367], [8.622, 0.932, 19.19], [1.786, 9.672, 20.484]]}, "structure_after_r2SCAN": {"cell_angstrom": [10.5, 10.5, 30.0], "elements": "O Si O O Si O O O Si O O O Si Si O O Si O O Si Si Si O O O O O O O Si Si O O Si O Si Si O Si O O O O O O O Si O O Si O Si O Si O Si O O O Si O O O Si O O Si Si O O O O O O Hf O O Hf O Hf O Hf O O Hf O O O O O O Hf O O Hf Hf O O Hf O Hf O O O O O O Hf Hf Hf O Hf O Hf Hf O Hf O O O O Hf O O O Hf Hf O O Hf O O O Hf O O Hf O O O Hf O O O O O O O Yb Mo O O O O O O O O Yb O Mo O O Yb Mo O O Mo O Yb", "tags": "11101001111001111000000001101101110011010000100011111010011010010000101122212222121121212211212111112211211111222112112211221221122212111222122111111111111111111111111111", "positions_angstrom": [[0.501, 8.637, 12.12], [9.692, 9.578, 12.138], [5.946, 6.126, 9.122], [5.727, 4.44, 7.337], [3.866, 8.359, 12.788], [9.86, 3.636, 5.937], [4.069, 10.345, 7.676], [7.381, 7.793, 10.381], [0.748, 1.659, 11.846], [6.858, 3.872, 9.711], [5.397, 7.928, 12.397], [3.89, 1.062, 5.333], [5.192, 7.603, 6.121], [6.119, 1.075, 10.841], [0.925, 4.684, 9.992], [3.236, 5.774, 9.193], [1.621, 5.977, 9.255], [2.062, 2.992, 5.686], [9.553, 6.292, 6.095], [6.739, 4.906, 8.494], [4.602, 10.347, 6.13], [10.162, 10.208, 6.563], [0.714, 2.523, 7.873], [4.682, 3.587, 5.249], [3.867, 2.398, 7.592], [6.696, 9.528, 15.991], [10.214, 0.62, 12.55], [0.279, 1.008, 5.766], [8.936, 2.33, 9.159], [8.44, 8.627, 9.439], [3.622, 2.554, 5.972], [1.368, 7.25, 10.205], [4.867, 1.479, 11.797], [5.968, 8.404, 10.933], [6.201, 0.14, 6.298], [4.479, 6.776, 8.965], [1.243, 7.264, 11.821], [0.614, 1.462, 10.27], [4.22, 1.172, 8.618], [3.22, 0.93, 9.878], [7.399, 4.626, 5.361], [4.439, 8.884, 5.423], [8.222, 4.952, 7.808], [5.248, 6.187, 5.326], [5.69, 1.365, 9.282], [1.017, 6.368, 7.802], [5.783, 4.693, 5.744], [9.318, 7.638, 8.431], [4.484, 2.63, 17.971], [0.093, 4.532, 11.405], [3.5, 9.676, 11.911], [3.468, 0.724, 11.483], [8.662, 9.107, 13.264], [8.778, 4.847, 6.261], [6.295, 9.986, 11.002], [7.301, 9.563, 6.801], [8.658, 9.953, 6.022], [0.521, 3.212, 12.291], [2.735, 7.229, 12.464], [10.303, 7.266, 7.187], [7.448, 1.911, 11.242], [10.142, 0.188, 8.117], [4.367, 7.405, 7.492], [8.106, 3.085, 10.324], [7.586, 9.566, 8.403], [0.325, 8.695, 6.533], [10.347, 1.604, 8.884], [0.586, 2.57, 6.258], [9.038, 4.181, 11.083], [6.732, 8.081, 6.398], [9.219, 9.54, 10.554], [4.68, 8.035, 9.98], [8.547, 9.362, 22.805], [5.047, 6.639, 23.004], [1.548, 8.113, 24.39], [6.867, 5.437, 21.251], [3.289, 1.718, 24.814], [10.294, 0.277, 23.284], [5.04, 4.11, 22.807], [10.294, 5.526, 23.291], [2.029, 8.398, 16.976], [5.049, 8.113, 24.394], [10.201, 4.001, 15.878], [6.52, 0.389, 21.095], [6.795, 0.275, 23.291], [6.545, 9.39, 18.926], [6.793, 1.715, 24.819], [4.646, 5.107, 18.9], [10.297, 9.408, 24.757], [1.545, 6.639, 23.002], [0.741, 10.104, 18.631], [8.784, 3.963, 20.37], [1.544, 1.389, 22.998], [1.079, 8.568, 14.53], [8.541, 2.862, 24.395], [0.822, 4.344, 17.497], [1.43, 7.612, 19.626], [-0.082, 6.168, 17.568], [8.306, 9.884, 20.531], [8.031, 5.596, 19.001], [1.542, 2.861, 24.391], [6.8, 9.409, 24.767], [2.256, 1.374, 12.319], [4.26, 2.62, 20.534], [3.297, 6.969, 24.814], [2.634, 5.672, 17.476], [3.457, 10.307, 21.296], [5.794, 1.54, 19.456], [-0.124, 1.467, 19.24], [8.3, 8.622, 15.203], [10.294, 1.714, 24.815], [3.295, 5.526, 23.289], [8.546, 6.64, 23.003], [8.247, 6.811, 20.504], [2.034, 3.156, 20.9], [8.544, 1.392, 23.002], [0.159, 8.185, 18.022], [10.211, 0.032, 21.111], [3.299, 9.411, 24.765], [10.298, 6.967, 24.818], [6.827, 3.169, 20.051], [5.101, 9.198, 20.686], [5.052, 9.36, 22.809], [5.045, 1.388, 23.005], [4.076, 7.64, 20.192], [8.548, 8.113, 24.392], [6.794, 5.524, 23.292], [-0.052, 2.813, 20.869], [1.767, 4.316, 19.377], [3.294, 0.275, 23.288], [6.785, 4.157, 24.768], [1.551, 9.36, 22.804], [0.665, 2.008, 17.443], [5.041, 2.863, 24.393], [6.978, 8.263, 21.066], [9.213, 8.334, 19.548], [2.862, 6.263, 19.477], [8.536, 4.112, 22.81], [6.799, 6.965, 24.819], [1.542, 4.11, 22.808], [5.226, 4.351, 20.701], [10.287, 4.157, 24.764], [3.29, 4.16, 24.765], [4.436, 10.497, 18.999], [8.01, 6.794, 15.573], [9.643, 3.584, 18.608], [2.511, 3.349, 16.536], [5.02, 4.746, 16.017], [2.751, 1.202, 17.701], [7.112, 1.753, 15.95], [1.774, 0.498, 15.561], [4.912, 7.86, 17.392], [8.736, 1.08, 15.423], [7.408, 3.451, 16.266], [0.386, 5.908, 12.22], [9.783, 5.585, 21.096], [1.918, 1.505, 19.793], [9.645, 8.949, 16.526], [0.126, 1.991, 15.436], [5.981, 1.642, 14.696], [3.975, 4.283, 17.251], [3.296, 5.136, 21.191], [6.436, 1.129, 17.531], [8.504, 5.253, 16.87], [5.471, 9.455, 17.392], [3.789, 8.722, 14.372], [3.992, 10.279, 16.592], [2.319, 9.252, 15.452], [8.457, 0.96, 19.335], [1.646, 9.59, 20.566]]}, "run_times": ["melt and quench of 2 cells with the learned potential PET-MAD, 64 runs (170 atoms): 2,215 to 4,688 s each on 4 vCPUs (AMD EPYC, Intel Xeon).", "r²SCAN relaxation in VASP, 128 runs (170 atoms): 1,305 to 7,396 s each on 16 vCPUs (AMD EPYC, Intel Xeon).", "HSE06 single point in VASP, 4 runs (170 atoms): 1,923 to 3,424 s each on 16 vCPUs (AMD EPYC, Intel Xeon)."]}